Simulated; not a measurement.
{"title": "On bare NiO(100), TiCl₄ converts the oxide: one Ni atom leaves with Cl ligands, and the rest of the reagent stays", "sort": "conversion", "process": "A model of a step in thermal atomic layer etching. Materials and reagents are varied systematically, so this pair needn't be a known or workable etch.", "surface": "bare NiO(100). The reacting atom is one of the top Ni atoms, chosen for its low coordination. It starts with 5 O as neighbours.", "notation": "Each energy is that of its equation's right side less the left, so it's negative where energy is released. What isn't in square brackets is a gas.", "series": [{"series": "On oxides, TiCl₄ converts the oxide: a metal atom leaves with Cl ligands, and the rest of the reagent stays", "what_changes": "the surface", "here": "bare NiO(100)"}, {"series": "On the (100) face of a rock-salt oxide, TiCl₄ converts the oxide: a metal atom leaves with Cl ligands, and the rest of the reagent stays", "what_changes": "the compound", "here": "NiO"}, {"series": "On bare NiO(100), a reagent converts the oxide: one Ni atom leaves with Cl ligands, and the rest of the reagent stays", "what_changes": "the reagent", "here": "TiCl₄"}, {"series": "On bare NiO(100), MCl₄ converts the oxide: one Ni atom leaves with Cl ligands, and the rest of the reagent stays", "what_changes": "the central atom M", "here": "Ti"}], "method": {"slab": "The slab was cut from the crystal, at r²SCAN+rVV10's lattice, as a stoichiometric and nonpolar one whose ending the learned potential PET-MAD chose. Both its sides were relaxed in r²SCAN+rVV10 before its lowest atoms were held. Its ions start in high spin, in an antiferromagnetic order. The searches for lower electronic states keep that order, and no Hubbard U is used. For this record DFT relaxed all but the 64 held atoms of the slab's 160 (Ni₈₀O₈₀), in a periodic cell of 11.75 by 12.08 Å at 76° (1.38 nm²) that is 27.5 Å high.", "dft": "Plane-wave PAW DFT in our DFT code, with a cutoff of 570 eV (around which the plane waves fade out), the Γ point alone, Gaussian smearing of 0.02 eV and a dipole correction. Each gas is one molecule in a box, at the same cutoff. Structures were converged on r²SCAN+rVV10's own forces, to 0.03 eV/Å unless a doubt says otherwise, by our optimiser, in which a learned potential only chooses the next point. Each energy is then a single point with a search for lower electronic states, magnetic ones included. The values in HSE06-D3(BJ), rev-vdW-DF2, RPBE and ωB97M-V are such single points on r²SCAN+rVV10's structures, and not those methods' own minima or saddles. RPBE has no dispersion term, so can put a state that dispersion binds, as it does a large adsorbed molecule, far too high.", "search": "Each changed surface was searched with the potential PET-MAD-S 1.6, learned from r²SCAN without spin, with D3(BJ) added, in 432 relaxations from random starts, short hot dynamics, ligands placed anew and hops of anions. That potential was shown Mg in place of Ni. The lowest forms were then annealed and ranked again by a second learned potential, for further starts. Only forms in which every ligand is whole and bonded to some metal atom or the new centre, and no other metal atom has moved by over 1.6 Å, were counted. Those counts include a deeper search, from new starts and with more moves of anions, for the surface with 1 Ti in place of its Ni atom, and 2 Cl adsorbed. Molecules' shapes and spins were searched with the learned potential OrbMol-v2. DFT relaxed the lowest one or few of each, and its own lowest is given. A lower form may exist."}, "known_errors": ["This sort of step hasn't been checked against measurements on surfaces.", "A search with twice the effort and another seed led DFT to a form of one of the changed surfaces over 0.1 eV lower in 11 of 46 repeated cases (by up to 1.33 eV). Those repeats were made without any deeper search. On halides, slabs with 1.5 to 2.1 times the atoms changed 12 cases' energies by 0.076 eV on average (2.1% of their mean size), and by at most 0.22. VASP, on the same structures and where it found the same total moments, changed 26 cases' energies by 0.035 eV on average (1.3% of their mean size), and by at most 0.18. A finer k-mesh changed 24 cases' energies by 0.007 eV on average (0.2% of their mean size), and by at most 0.08.", "With two or more ligands on the atom, one search alone can miss a far lower form. ", "Molecules and crystals passed our check of the changes between like cases, against measured or tabulated enthalpies, which include the vibrations that these energies lack. r²SCAN+rVV10's mean errors, with their shares of the enthalpies' mean size, were 0.17 eV (5%) for 19 sublimations of halides, 0.10 eV (9%) for 13 gaseous dimers and adducts, 0.31 eV (33%) for 9 gas reactions that each exchange two to four F for Cl (half of it from InF₃ alone) and 0.33 eV (35%) for 4 reactions that form gaseous acetylacetonates. In the first two groups its values mostly lie above the enthalpies. On r²SCAN+rVV10's structures the four shares were 4, 8, 50 and 52% in HSE06-D3(BJ); 11, 10, 39 and 46% in rev-vdW-DF2; 43, 42, 41 and 53% in RPBE; 4, 5, 35 and 24% in ωB97M-V.", "Energies are electronic ones, extrapolated to no smearing, with no zero-point, thermal or entropy terms and no spin–orbit coupling. They hold for this slab and coverage, and the slab's size wasn't varied for this case.", "These are differences between minima. No barrier was calculated, nor any decomposition of the ligands, and each gas is the one written molecule, though some would condense or form larger ones.", "A conversion counts from the free reagent and the bare surface, so it includes the binding of all that stays. The merely adsorbed reagent may lie far lower, so a negative value doesn't show that the oxide is etched."], "values": [{"quantity": "energy of the conversion", "definition": "[the starting surface] + TiCl₄ → [the surface with 1 Ti in place of its Ni atom, and 2 Cl adsorbed] + NiCl₂", "eV": {"r²SCAN+rVV10": -0.79, "HSE06-D3(BJ)": -1.16, "rev-vdW-DF2": -0.97, "RPBE": -0.58, "ωB97M-V": -0.97}, "agreement": "The 4 methods with dispersion agree on the sign, and span 0.37 eV, or 47% of r²SCAN+rVV10's value. RPBE, without dispersion, has the same sign as r²SCAN+rVV10."}], "notes": ["HSE06-D3(BJ)'s values are less sure, since the program warned of the starting surface and the surface with 1 Ti in place of its Ni atom, and 2 Cl adsorbed (dispersion reference change).", "D3's coefficients for Ni switch near these structures, by a step of about 0.07 eV for each such atom, so HSE06-D3(BJ)'s values, and any that build on them, are less sure."], "states": {"about": "All of these are r²SCAN+rVV10's, unless a key names another method. An atom's number is its place in the cell, and a bonded neighbour is any atom within about 1.3 times the sum of the covalent radii. Atoms' moments are Hirshfeld's. A slab's gap and edges are those of the whole thin slab at its k-points, surface states and underside included, so they aren't the material's own. Where a molecule has no bound empty level, its LUMO is a state of its box. The dipole is the whole cell's, and is positive where its positive end is on top. Numbers differ from state to state. Positions are those of the reacting atom, its ligands and their bonded neighbours, or of the atoms around a vacancy, with the vacuum along +z.", "each": [{"state": "the starting surface", "formula": "Ni₈₀O₈₀", "bonded_neighbours_Å": {"Ni76": "O123 2.05, O131 2.07, O142 2.07, O139 2.08, O138 2.08"}, "bonds_that_tie_it_to_the_surface_Å": {"Ni76": [2.05, 2.07, 2.07, 2.08, 2.08]}, "bader_charges_e": {"Ni76": 1.24}, "moments_muB": {"cell": 0.0, "Ni76": -1.6, "sizes on the other Ni": "1.55 to 1.60"}, "gap_eV": {"r²SCAN+rVV10": 1.92, "HSE06-D3(BJ)": 3.71}, "band_edges_from_the_vacuum_eV": {"r²SCAN+rVV10": {"highest_filled": -4.81, "lowest_empty": -2.89}, "HSE06-D3(BJ)": {"highest_filled": -5.58, "lowest_empty": -1.87}}, "dipole_e_Å": 0.0, "positions_Å": "Ni76 4.41 7.27 14.25; O123 4.41 7.30 12.20; O131 2.94 5.81 14.26; O138 2.94 8.74 14.26; O139 5.88 8.74 14.26; O142 5.88 5.81 14.26"}, {"state": "TiCl₄", "formula": "TiCl₄", "bonded_neighbours_Å": {"Ti1": "Cl3 2.17, Cl4 2.17, Cl5 2.17, Cl2 2.17"}, "bader_charges_e": {"Ti1": 2.03, "Cl5": -0.51}}, {"state": "the surface with 1 Ti in place of its Ni atom, and 2 Cl adsorbed", "formula": "Ni₇₉TiO₈₀Cl₂", "other_starts_relaxed_by_dft_lie_higher_by_eV": [0.0, 0.0, 0.0, 0.09], "bonded_neighbours_Å": {"Ti160": "O130 1.93, O141 2.00, O137 2.00, O138 2.03, O122 2.25, Cl161 2.24"}, "bonds_that_tie_it_to_the_surface_Å": {"Ti160": [1.93, 2.0, 2.0, 2.03, 2.25]}, "ligands'_bonds_to_metal_atoms_Å": ["Cl: Cl161–Ti160 2.24", "Cl: Cl162–Ni53 2.22"], "bader_charges_e": {"Ti160": 2.26, "Cl161": -0.58, "Cl162": -0.67, "sum over the ligands": -1.25}, "moments_muB": {"cell": 2.0, "Ti160": 0.06, "sizes on the other Ni": "1.55 to 1.62"}, "gap_eV": {"r²SCAN+rVV10": 1.71, "HSE06-D3(BJ)": 3.2}, "band_edges_from_the_vacuum_eV": {"r²SCAN+rVV10": {"highest_filled": -6.0, "lowest_empty": -4.29}, "HSE06-D3(BJ)": {"highest_filled": -6.75, "lowest_empty": -3.55}}, "dipole_e_Å": -1.04, "positions_Å": "Ni53 1.43 4.31 14.44; O122 4.42 7.30 12.24; O130 3.05 5.93 14.22; O137 3.00 8.69 14.25; O138 5.83 8.70 14.23; O141 5.82 5.88 14.25; Ti160 4.40 7.28 14.49; Cl161 4.46 7.33 16.72; Cl162 1.51 4.39 16.66"}, {"state": "NiCl₂", "formula": "NiCl₂", "bonded_neighbours_Å": {"Ni1": "Cl3 2.04, Cl2 2.04"}, "bader_charges_e": {"Ni1": 0.99, "Cl2": -0.49, "Cl3": -0.49}, "moments_muB": {"molecule": 2.0, "Ni1": 1.55, "Cl2": 0.22, "Cl3": 0.22}, "homo_lumo_gap_eV": {"r²SCAN+rVV10": 2.19, "HSE06-D3(BJ)": 4.02}, "positions_Å": "Ni1 8.01 8.00 8.50; Cl2 8.16 7.54 6.52; Cl3 7.86 8.46 10.48"}]}, "run_times": ["r²SCAN+rVV10 relaxation in our DFT code, with the learned potential PET-MAD choosing the steps, 6 runs (160 to 162 atoms): 346 to 1,176 s each on 16 vCPUs (AMD EPYC).", "r²SCAN+rVV10 single point in our DFT code, with a search for lower electronic states, 6 runs (160 to 162 atoms): 182 to 340 s each on 16 vCPUs (AMD EPYC, Intel Xeon).", "search for low forms with the learned potential PET-MAD and D3(BJ), 4 runs (161 to 162 atoms): 1,182 to 3,890 s each on 16 vCPUs (AMD EPYC, Intel Xeon).", "search for low forms with the learned potential PET-MAD and D3(BJ) (160 atoms): 2,071 s on 32 vCPUs (AMD EPYC).", "rev-vdW-DF2 single point in our DFT code, with a search for lower electronic states, 2 runs (160 to 162 atoms): 80 to 200 s each on 16 vCPUs (AMD EPYC, Intel Xeon).", "RPBE single point in our DFT code, with a search for lower electronic states, 2 runs (160 to 162 atoms): 66 to 80 s each on 16 vCPUs (AMD EPYC).", "HSE06-D3(BJ) single point in our DFT code, with a search for lower electronic states, 2 runs (160 to 162 atoms): 31 to 37 s each on one H200.", "ωB97M-V single point in our DFT code, with a search for lower electronic states, 2 runs (160 to 162 atoms): 80 to 88 s each on one H200.", "search for a molecule's low forms with the learned potential OrbMol-v2, 2 runs (3 to 5 atoms): 16 to 17 s each on 8 vCPUs (AMD EPYC).", "r²SCAN+rVV10 relaxation of a molecule in our DFT code, with the learned potential OrbMol-v2 choosing the steps, 2 runs (3 to 5 atoms): 15 to 90 s each on 16 vCPUs (AMD EPYC).", "r²SCAN+rVV10 single point of a molecule in our DFT code, with a search for lower electronic states, 2 runs (3 to 5 atoms): 44 to 88 s each on 8 vCPUs (AMD EPYC).", "rev-vdW-DF2 single point of a molecule in our DFT code, with a search for lower electronic states, 2 runs (3 to 5 atoms): 27 to 54 s each on 8 vCPUs (AMD EPYC).", "RPBE single point of a molecule in our DFT code, with a search for lower electronic states, 2 runs (3 to 5 atoms): 11 to 25 s each on 8 vCPUs (AMD EPYC).", "HSE06-D3(BJ) single point of a molecule in our DFT code, with a search for lower electronic states (5 atoms): 10 s on one H100.", "ωB97M-V single point of a molecule in our DFT code, with a search for lower electronic states, 2 runs (3 to 5 atoms): 16 to 22 s each on one H200.", "anneals by molecular dynamics, and relaxations with a learned potential, and not DFT (162 atoms): 129 s on one shared H100.", "HSE06-D3(BJ) single point of a molecule in our DFT code, with a search for lower electronic states (3 atoms): 13 s on one H200."]}